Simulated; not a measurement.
{"what": "Modifying a surface, as before an etch: added S, on bare Ru(10-10)", "coverage": "12 S atoms in the cell, which is 13.1 per nm², or 3/2 for each (1×1) cell of the unreconstructed face", "series": "The coverage changes, through 1, 2, 4, 6, 8, 12 and 16 in the cell.", "method": "Plane-wave PAW DFT in our DFT code, with a smooth cutoff centred on 570 eV, a shifted 3×4 mesh, a dipole correction, and Gaussian smearing of 0.2 eV, extrapolated to zero. Slabs and gases were relaxed in r²SCAN+rVV10. RPBE and rev-vdW-DF2 are single points on the r²SCAN+rVV10 structures and lattice, and of those only rev-vdW-DF2 has dispersion. The cell keeps the untreated lattice, so a modified layer can be strained. Energies have no zero-point, thermal or spin–orbit terms, and none is a barrier. Each slab's energy had a search for lower electronic states, spin-polarised ones included. Each gas is the lowest of a few shapes, in each functional's own lowest spin, which needn't be the measured ground state.", "starting_surface": "Ru₆₄, over 91.7 Å². The slab was cut from the bulk crystal, with 8 atomic layers. The lowest 2 are held at the bulk's places.", "search": "Basin hopping with short anneals, on the learned potentials PET-MAD-XS and PET-MAD-S (1.6), which have no spin, tried 16,037 structures, with the added atoms on the surface, in its bonds and beneath it. From the lowest, 200 more were tried on another learned potential. The lowest structures at a neighbouring coverage (after a further search) and with other added elements were also tried here, first on a learned potential. The surface's own atoms could move, but none was added or lost. A structure didn't count if a molecule had come off, if two like added atoms had bonded, if one lay among the held atoms, or if it stood over 6 Å above the starting top. DFT calculated 20 of them and relaxed 3, with PET-MAD-S choosing the optimiser's steps. The lowest in this cell needn't be the real surface's form, nor one that it can reach.", "known_errors": "This kind's check against measurements passed for structures, and missed for energies and levels. In r²SCAN+rVV10, 25 bond lengths of adatoms on metals, Si and Ge were off by a mean 1.3% (0.03 Å), and the commonest site was right in all 30 layers, though for I on Ni(100) the lowest structure was a rebuilt one, and not the measured overlayer. It overbound H, O, Cl and I on metals by a mean 12% of the bond to the free atom (0.41 eV in 14 cases, against a mark of 8%), and by 28% in the four with a halogen. On those 14, rev-vdW-DF2 erred by 12% and RPBE by 5%. They take the lowest calculated coverage, which can be below the measured one. In r²SCAN+rVV10, eight changes of a work function, ionisation energy or electron affinity were off by a mean 38% (0.51 eV, against a mark of 25%), and 11 of 12 measured signs were right. The largest error was 87% (2.6 eV), for O on diamond, where the search found a rebuilt layer that the real surface needn't have. Against nine measured enthalpies of reactions among main-group gases, the bare electronic energies were off by a mean 2% (0.16 eV) in r²SCAN+rVV10, 8% in RPBE, 5% in rev-vdW-DF2 and 2% in HSE06. Against four of tungsten's fluorides, which also lack spin–orbit coupling, r²SCAN+rVV10 overbound by a mean 7% (0.9 eV). Removal energies haven't been checked against measurements, and aren't etch rates. They can jump by several eV between coverages, with how well the hole heals. Of about 1,600 whose remaining atoms another calculation also reached, a fifth were over 10% lower with the rest in its lowest known form. RPBE's removal energies can be far below the others'. In one test each on Si, TiN and HfO₂, relaxing the slabs in RPBE at its own volume raised them by 1, 5 and 19% (up to 0.65 eV), which closed under a fifth of that difference. A second search, twice as hard and from another seed, ended over 0.05 eV a cell above or below the first in 3 of 78 plain overlayers, and in 33 of 76 rebuilt layers. Those 33 differed by a median 3% of the mean reaction energy (0.04 eV), and four by over 10%. On the same structures and one k-point, VASP differed from our DFT code by a mean 0.7% in both 173 reaction energies (0.01 eV) and 100 removal energies (0.03 eV). Lower structures can still have been missed. A rebuilt layer's shift of levels depends on the structure that its search ended in, which all the methods share. In 76 such layers a second search moved it by a mean 22% (0.24 eV) in r²SCAN+rVV10, and by up to 2 eV, with a change of sign. It moved 78 plain overlayers' shifts by a mean 4%, and seven of those by 0.05 to 0.5 eV.", "doubts": ["Some of these results are doubtful; see the notes after them."], "lowest_structure_in_r²SCAN+rVV10": "Back bonds broken in the cell: 16. Added atoms that lie beneath a neighbour: 3. Atoms other than H, N, O, S and halogens that lie over 1.2 Å from the starting places that they best match: 4 Ru (up to 2.3 Å; 2 lifted by over 1.5 Å, and at most 1.6). New bonds among the surface's own atoms: 2 Ru–Ru.", "reaction_energies_eV (negative is downhill)": [{"reaction": "1/2 S₂(g) → S(surface)", "mean_from_the_starting_surface": {"r²SCAN+rVV10": -2.48, "RPBE": -1.82, "rev-vdW-DF2": -2.39}, "methods_on_its_sign": "they agree", "mean_from_8_to_12_in_the_cell": {"r²SCAN+rVV10": -0.56, "RPBE": -0.09, "rev-vdW-DF2": -0.55}}, {"reaction": "S(g) → S(surface)", "mean_from_the_starting_surface": {"r²SCAN+rVV10": -4.91, "RPBE": -4.16, "rev-vdW-DF2": -4.86}, "methods_on_its_sign": "they agree"}, {"reaction": "H₂S(g) → S(surface) + H₂(g)", "mean_from_the_starting_surface": {"r²SCAN+rVV10": -1.67, "RPBE": -1.06, "rev-vdW-DF2": -1.63}, "methods_on_its_sign": "they agree"}], "taking_off_an_atom": {"about": "The energy to take one atom of the surface into the gas, alone or with ligands from within 5 Å. PET-MAD-S ranked up to 12 unlike atoms that have enough within that reach, mostly with only their own and the nearest others, and DFT relaxed what the easiest of those left behind. That had no further search, so each value is an upper bound on its reaction's energy in this cell. A lone atom was taken from a modified site. Bonds and moves are net changes, since a like atom can drop into the hole. Only these products were tried.", "from_this_surface": [{"leaves_as": "Ru(g)", "its_unpaired_electrons_in_r²SCAN+rVV10": 4, "energy_eV": {"r²SCAN+rVV10": 7.82, "RPBE": 6.93, "rev-vdW-DF2": 8.3}, "methods_on_the_sign": "they agree", "bonds_cut": {"Ru–Ru": 10, "Ru–S": 1}, "atoms_tried": 9, "largest_move_of_the_rest_Å": 0.35, "doubts": ["Some of these results are doubtful; see the notes after them."], "notes_on_the_results": {"doubts": ["It's magnetic in r²SCAN+rVV10 (6.5 μB over all atoms) but hardly or not at all in RPBE, so that may be r²SCAN's known excess of magnetism."]}}], "from_the_starting_surface": [{"leaves_as": "Ru(g)", "its_unpaired_electrons_in_r²SCAN+rVV10": 4, "energy_eV": {"r²SCAN+rVV10": 7.91, "RPBE": 6.92, "rev-vdW-DF2": 8.22}, "methods_on_the_sign": "they agree", "bonds_cut": {"Ru–Ru": 8}, "atoms_tried": 3, "largest_move_of_the_rest_Å": 0.07, "doubts": ["Some of these results are doubtful; see the notes after them."], "notes_on_the_results": {"doubts": ["It's magnetic in r²SCAN+rVV10 (13.0 μB over all atoms) but hardly or not at all in RPBE, so that may be r²SCAN's known excess of magnetism.", "In r²SCAN+rVV10 the program warned of: unconfirmed state.", "In RPBE the program warned of: unconfirmed state.", "In rev-vdW-DF2 the program warned of: unconfirmed state."]}}]}, "the_modified_layer": {"about": "All in r²SCAN+rVV10, as means over each group. For the surface's own atoms, two numbers are the values before and after the modification. Bonds are judged by distance. A back bond joins two of the starting surface's atoms, other than H and terminal groups, and counts as broken once it's 25% longer or another atom has gone into it. ICOHP (more negative for a stronger covalent bond, and not a bond energy) and the bond order ICOBI come from our DFT code's own, still provisional projection, and compare only between bonds of the same elements. Bader's charges are left out where their basins are in doubt. Löwdin's depend on the projection, and show only trends.", "added_atoms": [{"atoms": "5 S, bonded to 3 Ru", "height_over_those_Å": 1.33, "Bader_charge_e": -0.39, "Löwdin_charge_e": -0.11, "S–Ru": {"length_Å": 2.304, "range_Å": [2.25, 2.39], "ICOHP_eV": -3.24, "ICOBI": 0.55}}, {"atoms": "3 S, bonded to 2 Ru", "height_over_those_Å": 1.36, "Bader_charge_e": -0.37, "Löwdin_charge_e": -0.2, "S–Ru": {"length_Å": 2.256, "range_Å": [2.22, 2.31], "ICOHP_eV": -3.85, "ICOBI": 0.7}}, {"atoms": "2 S, bonded to 6 Ru, with at least one of those over 0.6 Å above it", "height_over_those_Å": 0.53, "Bader_charge_e": -0.52, "Löwdin_charge_e": 0.02, "S–Ru": {"length_Å": 2.407, "range_Å": [2.24, 2.66], "ICOHP_eV": -2.36, "ICOBI": 0.33}}, {"atoms": "1 S, bonded to 4 Ru", "height_over_those_Å": 1.29, "Bader_charge_e": -0.4, "Löwdin_charge_e": -0.1, "S–Ru": {"length_Å": 2.389, "range_Å": [2.28, 2.5], "ICOHP_eV": -2.67, "ICOBI": 0.44}}, {"atoms": "1 S, bonded to 5 Ru, with at least one of those over 0.6 Å above it", "height_over_those_Å": 0.42, "Bader_charge_e": -0.47, "Löwdin_charge_e": 0.0, "S–Ru": {"length_Å": 2.376, "range_Å": [2.23, 2.64], "ICOHP_eV": -2.66, "ICOBI": 0.4}}], "lowest_and_highest_added_atom_over_the_starting_top_Å": [-0.32, 2.9], "mean_distance_to_the_nearest_like_added_atom_Å": {"S": 3.14}, "the_surface's_atoms": [{"atoms": "6 Ru, bonded to 1 S of the added atoms", "rise_Å": -0.06, "Bader_charge_e": [0.01, 0.08], "change_of_Löwdin_charge_e": 0.03, "back_bonds_an_atom": {"before": 11.0, "kept": 10.0, "broken": 1.0}, "kept_back_bonds": {"to": "Ru", "length_Å": [2.653, 2.656], "ICOHP_eV": [-1.5, -1.49], "ICOBI": [0.307, 0.309]}}, {"atoms": "7 Ru, bonded to 2 S of the added atoms", "rise_Å": 0.06, "Bader_charge_e": [-0.03, 0.22], "change_of_Löwdin_charge_e": 0.12, "size_of_the_Hirshfeld_moment_μB": [0.43, 0.01], "back_bonds_an_atom": {"before": 9.1, "kept": 8.3, "broken": 0.9, "new": {"Ru": 0.3}}, "kept_back_bonds": {"to": "Ru", "length_Å": [2.64, 2.673], "ICOHP_eV": [-1.57, -1.41], "ICOBI": [0.349, 0.304]}}, {"atoms": "2 Ru, bonded to 3 S of the added atoms", "rise_Å": 0.2, "Bader_charge_e": [-0.03, 0.31], "change_of_Löwdin_charge_e": 0.17, "back_bonds_an_atom": {"before": 10.0, "kept": 8.0, "broken": 2.0}, "kept_back_bonds": {"to": "Ru", "length_Å": [2.65, 2.763], "ICOHP_eV": [-1.51, -1.23], "ICOBI": [0.321, 0.266]}}, {"atoms": "2 Ru, bonded to 4 S of the added atoms", "rise_Å": 1.5, "Bader_charge_e": [-0.04, 0.49], "change_of_Löwdin_charge_e": 0.26, "size_of_the_Hirshfeld_moment_μB": [0.75, 0.01], "back_bonds_an_atom": {"before": 8.0, "kept": 4.0, "broken": 4.0, "new": {"Ru": 1.0}}, "kept_back_bonds": {"to": "Ru", "length_Å": [2.653, 2.693], "ICOHP_eV": [-1.6, -1.25], "ICOBI": [0.369, 0.322]}}, {"atoms": "2 lifted Ru, bonded to 4 S of the added atoms", "rise_Å": 1.55, "Bader_charge_e": [-0.04, 0.52], "change_of_Löwdin_charge_e": 0.26, "size_of_the_Hirshfeld_moment_μB": [0.75, 0], "back_bonds_an_atom": {"before": 8.0, "kept": 4.0, "broken": 4.0}, "kept_back_bonds": {"to": "Ru", "length_Å": [2.652, 2.82], "ICOHP_eV": [-1.61, -1.04], "ICOBI": [0.369, 0.275]}}], "broken_back_bonds_in_the_cell": 16, "the_cell's_net_and_summed_absolute_moments_μB": {"before": [-0.0, 13.8], "after": [0.0, 6.4], "note": "5.9 of that last sum lies on the held atoms at the slab's back, and not in the modified layer."}}, "levels_eV": {"work_function_before_and_after": {"r²SCAN+rVV10": [4.86, 5.4], "RPBE": [4.57, 5.13], "rev-vdW-DF2": [5.01, 5.4]}, "its_change": {"r²SCAN+rVV10": 0.54, "RPBE": 0.56, "rev-vdW-DF2": 0.39}}, "other_structures": {"others_that_r²SCAN+rVV10_relaxed_to_within_0.01_to_0.2_eV_a_cell": 1, "some_with_other_sites_or_bonds (which needn't be the next lowest)": [{"r²SCAN+rVV10_energy_above_this_one_eV_a_cell": 0.01, "added_atoms": "4 S bonded to 2 Ru; 4 S bonded to 3 Ru; 2 S bonded to 4 Ru, with at least one of those over 0.6 Å above it; 2 S bonded to 6 Ru. Broken bonds of the surface's own: 20. New ones: 8."}, {"r²SCAN+rVV10_energy_above_this_one_eV_a_cell": 1.49, "added_atoms": "8 S bonded to 3 Ru; 4 S bonded to 2 Ru. Broken bonds of the surface's own: 0."}]}, "structure": {"about": "Relaxed in r²SCAN+rVV10, in Cartesian Å, and without its 32 deepest atoms.", "cell": [[10.788, 0.0, 0.0], [0.0, 8.504, 0.0], [0.0, 0.0, 27.0]], "added": ["S 9.89 7.73 12.54", "S 3.59 7.73 12.54", "S 6.74 7.31 12.52", "S 1.35 2.45 11.75", "S 4.69 2.01 11.64", "S 8.80 2.01 11.64", "S 6.74 4.53 11.09", "S 10.47 5.10 10.92", "S 3.02 5.10 10.92", "S 1.35 7.69 10.00", "S 5.19 7.20 9.32", "S 8.30 7.20 9.32"], "others": ["Ru 5.35 8.41 11.19", "Ru 8.14 8.41 11.19", "Ru 2.73 0.74 11.13", "Ru 10.75 0.74 11.13", "Ru 10.77 3.13 9.77", "Ru 2.72 3.13 9.77", "Ru 5.41 3.16 9.77", "Ru 8.07 3.16 9.77", "Ru 1.35 5.52 9.37", "Ru 6.74 1.08 8.97", "Ru 6.74 5.31 8.95", "Ru 9.44 1.06 8.91", "Ru 4.05 1.06 8.91", "Ru 3.98 5.29 8.90", "Ru 9.51 5.29 8.90", "Ru 1.35 1.13 8.89", "Ru 1.35 3.29 7.48", "Ru 4.05 3.17 7.42", "Ru 9.43 3.17 7.42", "Ru 6.74 3.16 7.42", "Ru 6.74 7.42 7.42", "Ru 1.35 7.44 7.37", "Ru 9.45 7.45 7.34", "Ru 4.03 7.45 7.34", "Ru 10.78 1.08 6.63", "Ru 2.70 1.08 6.63", "Ru 5.42 1.07 6.63", "Ru 8.06 1.07 6.63", "Ru 8.08 5.28 6.62", "Ru 5.41 5.28 6.62", "Ru 2.72 5.32 6.62", "Ru 10.76 5.32 6.62"]}, "notes_on_the_results": {"doubts": ["It's magnetic in r²SCAN+rVV10 (6.4 μB over all atoms) but hardly or not at all in RPBE, so that may be r²SCAN's known excess of magnetism.", "Of the starting surface: It's magnetic in r²SCAN+rVV10 (13.8 μB over all atoms) but hardly or not at all in RPBE, so that may be r²SCAN's known excess of magnetism."]}, "run_times": ["r²SCAN+rVV10 relaxation of the starting surface in our DFT code, with other functionals' single points (64 atoms): 5,924 s on 16 vCPUs (AMD EPYC).", "r²SCAN+rVV10 relaxations of a gas in our DFT code, with other functionals' single points, 5 runs (1 to 3 atoms): 29 to 671 s each on 8 vCPUs (AMD EPYC).", "relaxations with the treatment undone, on the learned potential PET-MAD-S (1.6): 17 s on 32 vCPUs (AMD EPYC).", "r²SCAN+rVV10 relaxations of the surfaces that products leave behind, in our DFT code, with other functionals' single points, 2 runs (63 to 75 atoms): 2,002 to 3,390 s each on 32 vCPUs (AMD EPYC).", "basin hopping on the learned potentials PET-MAD-XS and PET-MAD-S (1.6), 3 runs (76 atoms): 962 to 2,105 s each on 16 vCPUs (AMD EPYC).", "random changes to structures, with no calculation: 10 s on 4 vCPUs (AMD EPYC).", "relaxations with a learned potential, and not DFT, 2 runs (76 atoms): 2 to 26 s each on one shared H100.", "r²SCAN+rVV10 relaxations of a coverage's candidates in our DFT code, with other functionals' single points (76 atoms): 9,331 s on 32 vCPUs (AMD EPYC)."]}